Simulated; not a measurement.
{"material": "amorphous SiO₂/largely crystalline HfO₂ with an oxide layer of 50% Dy and 50% Mg", "family": "dipole layers between amorphous silica and largely crystalline hafnia", "design": {"dopant": "Mg", "codopant": "Dy", "share": 50}, "added_cations_1e14_per_cm2": {"Dy": 3.63, "Mg": 3.63}, "method": "Learned potentials made this structure. NEP89 quenched the two films, and PET-MAD relaxed them, and then, with every mass set to 25 u, melted the middle of the stack at 5000 K, held it at 3200 K for 4.5 ps, cooled it to 1400 K in 9 ps and then to 100 K, and relaxed it. r²SCAN in our DFT code at 500 eV (PAW, Γ point, dipole correction) then relaxed it for up to 12 steps, towards 0.12 eV/Å. Atoms tagged 0 stayed where the potentials put them, and those tagged 2 moved as one body. The undoped stacks' and crystalline oxides' values were calculated beforehand in our DFT code, with the same PAW files. A threshold shift is the vacuum step of a blank, which is the same stack with a layer of HfO₂, less this stack's. The learned potential is poor for open 4f shells, so it melted Y in place of Dy, and only the DFT relaxation tells the two apart. There Dy is trivalent, with its 4f electrons held in the core, so their levels are left out of the gap.", "check_against_measurements": "This method missed its check: for six elements, differences between mean shifts were 0.32 V off, where 0.25 was allowed and predicting no change gives 0.44. That supports a large change's direction, and not its size. The other quantities are unchecked. Measured with Dy alone, in other stacks: about −0.25 V from a 1 nm cap, of which an unknown share reached the interface (Van Elshocht et al., Journal of Vacuum Science and Technology B 27, 209, 2009).", "limits": "There is no silicon channel, gate metal or fixed charge, and the layer was put at the interface by hand. The potentials have no explicit long-range electrostatics. PET-MAD's energies favour large dipoles more than r²SCAN's do, so it probably exaggerates differences between layers. The slab's free faces can set its gap. The melt's height is fixed by an assumed volume for each oxide, which the added thickness mostly repeats.", "note": "This is one small glass. Its step scatters from glass to glass by 0.6 to 1.2 V, depending on the layer, so only the mean of many is a prediction. A state's shares are as our DFT code divides it among the atoms, and another division would give other shares.", "caution": "Some of these results are doubtful; see the notes after them.", "zero_of_the_shifts": "The blank only adds HfO₂ to HfO₂, which should shift nothing, yet its vacuum step lies 0.26 ± 0.05 V from that of the stack with no layer, for an unknown cause. So the zero of these shifts is unsure by about that much, and those from the blank were mostly more negative than the measured ones.", "threshold_shift_of_all_cells_V": {"mean": -0.388, "standard_error": 0.078, "cells": 128, "mean_from_the_stack_with_no_layer": -0.124}, "r2SCAN": {"vacuum_step_hafnia_less_silica_eV": -1.166, "slab_gap_eV": 3.902, "highest_filled_state_shares": {"Si": 0.04, "O": 0.95, "Hf": 0.0, "Mg": 0.01, "Dy": 0.0}, "lowest_empty_state_shares": {"Si": 0.0, "O": 0.4, "Hf": 0.59, "Mg": 0.01, "Dy": 0.0}, "threshold_shift_V": -0.075, "largest_force_left_eV_per_angstrom": 0.066, "dopants": {"Dy": {"effective_coordination_number": 5.69, "oxygen_bond_angstrom": 2.283, "share_of_its_oxygens_on_Si": 0.19, "share_of_its_oxygens_on_Hf": 0.95}, "Mg": {"effective_coordination_number": 4.38, "oxygen_bond_angstrom": 2.063, "share_of_its_oxygens_on_Si": 0.65, "share_of_its_oxygens_on_Hf": 0.53}}, "Si_O_Si_bridges": 41, "oxygens_on_one_Si": 14, "O_O_bonds": 0}, "structure_from_the_learned_potentials": {"cell_angstrom": [10.5, 10.5, 29.0], "elements": "Si Si O O O O Si Si O Si Si Si O O Si O O O O O Si Si Si O Si Si O O Si Si O Si O O O O O Si Si O O O O O O O O O O O Si O Si O O O Si O O O Si O O O O O O O O Si Si O O O O O Hf Hf Hf O O O Hf O O O O O Hf O Hf O Hf O O O O Hf O O Hf O Hf Hf Hf O O Hf Hf O Hf O O O O O Hf O O O O O Hf Hf Hf O Hf O Hf O O O O O O Hf O O O O O Hf O Hf O Mg O Mg Dy O Mg O O O O Mg Dy O Dy Dy O O", "tags": "111011101000100000101010100111110001000011100110010010100101111001100101112111111212122221212121122212221112112222121112212121122211112222221121111111111111111111", "positions_angstrom": [[8.95, 9.87, 13.723], [8.432, 0.636, 9.4], [1.873, 5.687, 9.719], [2.651, 1.291, 7.404], [8.58, 0.826, 13.017], [4.502, 8.615, 13.675], [3.154, 8.286, 12.752], [8.625, 1.405, 6.294], [9.563, 7.033, 10.408], [2.862, 2.906, 7.334], [1.826, 6.92, 8.687], [10.411, 3.842, 6.245], [2.855, 8.594, 15.706], [6.499, 3.457, 7.568], [7.624, 4.631, 7.612], [4.256, 3.054, 6.413], [7.015, 5.874, 6.788], [8.949, 10.359, 5.872], [3.652, 9.016, 11.334], [7.37, 8.236, 5.746], [4.436, 8.48, 15.374], [3.783, 0.12, 7.442], [2.468, 4.236, 10.067], [3.461, 9.398, 6.41], [8.969, 8.475, 10.925], [7.291, 8.768, 8.952], [8.755, 1.414, 7.938], [8.017, 5.445, 11.83], [7.468, 1.572, 12.145], [8.864, 5.482, 10.398], [6.022, 0.96, 12.276], [3.352, 5.17, 12.681], [2.096, 7.242, 5.541], [6.136, 8.044, 8.062], [7.091, 1.838, 5.808], [1.594, 2.948, 10.602], [9.135, 4.276, 7.158], [0.604, 6.722, 6.028], [6.324, 7.329, 6.599], [3.176, 3.6, 8.793], [2.2, 4.336, 13.434], [9.078, 8.763, 12.498], [8.281, 1.756, 10.643], [7.843, 4.937, 9.176], [9.776, 2.42, 5.663], [7.417, 8.187, 10.436], [1.729, 8.336, 9.541], [1.421, 3.504, 6.828], [3.222, 7.095, 7.864], [10.024, 4.433, 10.409], [3.409, 7.758, 6.386], [8.639, 8.682, 7.993], [8.052, 4.45, 13.111], [4.869, 7.239, 5.877], [1.95, 9.184, 13.23], [10.0, 7.893, 5.764], [8.78, 8.806, 6.345], [1.898, 0.328, 10.608], [7.026, 10.352, 9.2], [4.802, 4.918, 13.334], [2.082, 1.662, 11.554], [2.919, 6.719, 12.604], [3.57, 1.77, 12.099], [5.224, 0.85, 7.217], [3.758, 9.966, 8.903], [3.522, 0.584, 14.539], [3.575, 4.541, 11.202], [0.204, 5.249, 5.408], [0.657, 6.54, 7.646], [2.717, 9.532, 10.066], [5.748, 2.313, 6.696], [9.37, 9.941, 10.135], [10.31, 2.299, 19.542], [4.554, 8.472, 18.885], [8.015, 2.399, 23.587], [4.975, 2.943, 15.049], [5.278, 4.922, 15.355], [3.847, 3.873, 19.854], [3.106, 7.56, 19.713], [8.876, 3.989, 17.914], [1.304, 4.203, 17.975], [2.765, 5.904, 23.58], [8.271, 7.697, 19.629], [10.457, 2.402, 23.529], [7.113, 3.122, 12.649], [8.017, 5.898, 23.582], [2.759, 9.403, 23.584], [10.411, 7.654, 21.573], [9.162, 7.651, 23.159], [9.673, 9.274, 19.135], [6.575, 9.399, 22.059], [2.541, 2.344, 19.886], [9.163, 0.648, 23.161], [6.84, 6.242, 19.937], [7.688, 4.146, 21.77], [0.97, 10.222, 17.006], [0.029, 7.221, 16.606], [3.909, 0.65, 23.16], [5.161, 0.649, 21.575], [7.69, 0.646, 21.773], [10.354, 4.462, 19.398], [5.162, 7.648, 21.573], [3.909, 7.652, 23.156], [3.911, 4.151, 23.161], [8.841, 0.726, 19.796], [1.932, 9.336, 19.816], [2.137, 7.223, 18.018], [1.326, 5.904, 22.053], [1.698, 10.236, 15.014], [7.574, 7.743, 17.688], [6.575, 5.898, 22.058], [7.689, 7.65, 21.771], [5.161, 4.149, 21.576], [10.412, 0.65, 21.574], [9.536, 6.272, 18.938], [10.458, 5.903, 23.527], [0.743, 3.321, 14.252], [7.373, 2.22, 19.962], [3.313, 1.08, 17.683], [2.439, 7.654, 21.765], [2.44, 0.653, 21.768], [8.539, 1.037, 17.903], [6.574, 2.396, 22.06], [4.52, 1.251, 16.142], [1.323, 9.403, 22.054], [4.003, 5.764, 19.347], [1.635, 5.725, 16.693], [10.453, 9.403, 23.529], [1.326, 2.402, 22.056], [2.764, 2.403, 23.585], [7.513, 5.046, 14.513], [9.514, 3.7, 13.193], [6.506, 4.837, 16.999], [0.205, 4.782, 15.549], [5.2, 9.399, 23.527], [9.162, 4.147, 23.157], [5.206, 2.399, 23.533], [5.208, 5.903, 23.533], [8.01, 9.399, 23.592], [2.44, 4.152, 21.77], [1.366, 5.763, 20.093], [7.146, 2.867, 18.07], [10.412, 4.148, 21.571], [0.633, 8.592, 17.969], [7.328, 9.527, 20.009], [4.419, 0.073, 12.792], [10.333, 10.094, 14.463], [3.311, 0.438, 19.633], [7.368, 9.905, 16.817], [1.287, 1.931, 15.546], [5.049, 2.836, 12.983], [5.248, 9.734, 16.059], [5.219, 3.181, 18.761], [0.886, 1.831, 12.645], [3.418, 5.162, 16.099], [10.111, 2.861, 11.387], [8.724, 5.767, 16.609], [5.205, 7.102, 15.793], [1.226, 1.886, 17.796], [5.634, 6.685, 18.117], [6.375, 1.461, 16.842], [7.854, 9.487, 14.818]]}, "structure_after_r2SCAN": {"cell_angstrom": [10.5, 10.5, 29.0], "elements": "Si Si O O O O Si Si O Si Si Si O O Si O O O O O Si Si Si O Si Si O O Si Si O Si O O O O O Si Si O O O O O O O O O O O Si O Si O O O Si O O O Si O O O O O O O O Si Si O O O O O Hf Hf Hf O O O Hf O O O O O Hf O Hf O Hf O O O O Hf O O Hf O Hf Hf Hf O O Hf Hf O Hf O O O O O Hf O O O O O Hf Hf Hf O Hf O Hf O O O O O O Hf O O O O O Hf O Hf O Mg O Mg Dy O Mg O O O O Mg Dy O Dy Dy O O", "tags": "111011101000100000101010100111110001000011100110010010100101111001100101112111111212122221212121122212221112112222121112212121122211112222221121111111111111111111", "positions_angstrom": [[9.157, 9.763, 13.648], [8.461, 0.604, 9.373], [1.906, 5.69, 9.726], [2.651, 1.291, 7.404], [8.658, 0.709, 13.002], [4.668, 8.397, 13.579], [3.29, 8.112, 12.701], [8.625, 1.405, 6.294], [9.617, 6.984, 10.302], [2.862, 2.906, 7.334], [1.826, 6.92, 8.687], [10.411, 3.842, 6.245], [3.078, 8.394, 15.636], [6.499, 3.457, 7.568], [7.624, 4.631, 7.612], [4.256, 3.054, 6.413], [7.015, 5.874, 6.788], [8.949, 10.359, 5.872], [3.722, 8.876, 11.265], [7.37, 8.236, 5.746], [4.653, 8.237, 15.286], [3.783, 0.12, 7.442], [2.474, 4.226, 10.064], [3.461, 9.398, 6.41], [9.071, 8.436, 10.838], [7.291, 8.768, 8.952], [8.755, 1.414, 7.938], [8.149, 5.37, 11.794], [7.579, 1.48, 12.119], [8.938, 5.434, 10.335], [6.127, 0.868, 12.191], [3.465, 5.015, 12.668], [2.096, 7.242, 5.541], [6.136, 8.044, 8.062], [7.091, 1.838, 5.808], [1.648, 2.893, 10.584], [9.135, 4.276, 7.158], [0.604, 6.722, 6.028], [6.324, 7.329, 6.599], [3.176, 3.6, 8.793], [2.318, 4.155, 13.409], [9.316, 8.703, 12.392], [8.369, 1.705, 10.625], [7.843, 4.937, 9.176], [9.776, 2.42, 5.663], [7.484, 8.193, 10.434], [1.709, 8.324, 9.528], [1.421, 3.504, 6.828], [3.222, 7.095, 7.864], [10.088, 4.369, 10.276], [3.409, 7.758, 6.386], [8.639, 8.682, 7.993], [8.195, 4.335, 13.038], [4.869, 7.239, 5.877], [2.085, 9.01, 13.176], [10.0, 7.893, 5.764], [8.78, 8.806, 6.345], [1.921, 0.243, 10.588], [7.026, 10.352, 9.2], [4.929, 4.734, 13.266], [2.156, 1.58, 11.492], [2.999, 6.553, 12.612], [3.651, 1.64, 12.015], [5.224, 0.85, 7.217], [3.758, 9.966, 8.903], [3.751, 0.378, 14.428], [3.626, 4.465, 11.159], [0.204, 5.249, 5.408], [0.657, 6.54, 7.646], [2.746, 9.463, 10.054], [5.748, 2.313, 6.696], [9.424, 9.913, 10.054], [10.631, 1.936, 19.369], [4.876, 8.114, 18.739], [8.51, 1.995, 23.446], [5.224, 2.716, 14.938], [5.53, 4.692, 15.264], [4.22, 3.528, 19.753], [3.428, 7.163, 19.537], [9.15, 3.698, 17.857], [1.59, 3.87, 17.806], [3.26, 5.5, 23.44], [8.709, 7.336, 19.486], [10.952, 1.998, 23.389], [7.23, 3.025, 12.607], [8.512, 5.494, 23.441], [3.253, 8.999, 23.443], [10.905, 7.251, 21.432], [9.656, 7.247, 23.019], [10.068, 8.94, 19.005], [7.07, 8.995, 21.918], [2.867, 1.994, 19.771], [9.657, 0.244, 23.021], [7.323, 5.843, 19.784], [8.183, 3.742, 21.629], [1.24, 9.984, 16.903], [0.338, 6.989, 16.41], [4.404, 0.246, 23.019], [5.656, 0.245, 21.434], [8.185, 0.243, 21.633], [10.715, 4.105, 19.265], [5.656, 7.244, 21.432], [4.404, 7.248, 23.016], [4.406, 3.747, 23.02], [9.238, 0.36, 19.639], [2.31, 8.962, 19.688], [2.44, 6.854, 17.864], [1.82, 5.5, 21.913], [1.914, 10.069, 14.924], [7.967, 7.394, 17.554], [7.07, 5.494, 21.918], [8.184, 7.246, 21.631], [5.656, 3.746, 21.436], [10.907, 0.246, 21.433], [10.027, 5.964, 18.75], [10.953, 5.499, 23.386], [0.873, 3.088, 14.174], [7.734, 1.827, 19.838], [3.639, 0.78, 17.539], [2.934, 7.251, 21.624], [2.935, 0.25, 21.627], [8.821, 0.674, 17.773], [7.069, 1.992, 21.919], [4.835, 0.992, 16.003], [1.817, 9.0, 21.914], [4.432, 5.4, 19.219], [1.864, 5.425, 16.538], [10.948, 9.0, 23.388], [1.82, 1.999, 21.916], [3.259, 1.999, 23.444], [7.682, 4.912, 14.451], [9.652, 3.586, 13.096], [6.754, 4.517, 16.904], [0.33, 4.502, 15.493], [5.695, 8.995, 23.386], [9.657, 3.744, 23.016], [5.701, 1.995, 23.392], [5.702, 5.499, 23.392], [8.505, 8.996, 23.451], [2.935, 3.748, 21.629], [1.848, 5.332, 19.951], [7.471, 2.509, 17.958], [10.906, 3.745, 21.43], [0.992, 8.286, 17.782], [7.708, 9.118, 19.862], [4.549, -0.089, 12.655], [10.529, 10.077, 14.376], [3.661, 0.071, 19.467], [7.625, 9.578, 16.719], [1.544, 1.729, 15.441], [5.15, 2.668, 12.903], [5.512, 9.482, 15.922], [5.548, 2.765, 18.658], [0.952, 1.703, 12.57], [3.63, 4.9, 15.927], [10.198, 2.81, 11.288], [9.006, 5.472, 16.503], [5.422, 6.858, 15.719], [1.575, 1.589, 17.672], [6.034, 6.376, 18.034], [6.71, 1.178, 16.647], [8.111, 9.23, 14.725]]}, "notes_on_the_results": {"known_limit": "Where our DFT code holds a lanthanide's 4f shell in the core, it uses pslibrary's PAW files with an added f projector. That projector was set by agreement with VASP, so a repeat in VASP isn't wholly independent. "}, "run_times": ["melt and quench of 2 cells with the learned potential PET-MAD, 64 runs (162 atoms): 2,444 to 7,464 s each on 4 vCPUs (AMD EPYC, Intel Xeon).", "r²SCAN relaxation in our DFT code, 128 runs (162 atoms): 111 to 1,557 s each on 16 vCPUs (AMD EPYC, Intel Xeon).", "HSE06 single point in our DFT code, 4 runs (162 atoms): 434 to 1,188 s each on 16 vCPUs (AMD EPYC, Intel Xeon)."]}